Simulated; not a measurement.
{"formula": "BaRh3Ge2", "space_group": "Imma", "property": "plasma frequency and Fermi velocity", "method": {"name": "r²SCAN", "program": "The DFT code and BoltzTraP2 26.3.1", "known_error": "In our tests on 28 metals, its plasma frequencies missed the measured ones by 13% in the median and were mostly too high, most of all in the magnets Fe and FeSn, at 1.7 and 2.6 times the measured."}, "notes": ["BoltzTraP2 interpolated the bands from 463 irreducible k-points. The sums over the Fermi surface are at 300 K, without spin–orbit coupling. The plasma frequency is Drude's, unscreened. All electrons are taken to have one mean free path λ, which isn't calculated. Correlations that make electrons heavier are left out."], "values": {"plasma_frequency_eV": 3.72, "rms_fermi_velocity_1e5_m_per_s": 5.57, "resistivity_times_mean_free_path_1e-16_ohm_m2": 20.9, "lowest_plasma_frequency_eV": 2.44, "highest_plasma_frequency_eV": 5.41, "resistivity_times_mean_free_path_along_best_axis_1e-16_ohm_m2": 10.4, "resistivity_times_mean_free_path_along_worst_axis_1e-16_ohm_m2": 43.9}, "structure": {"cell": {"a": 7.313, "b": 10.18, "c": 5.864}, "sites": [["Ba", "4e", 0, 0.25, 0.728], ["Rh", "4c", 0.25, 0.25, 0.25], ["Rh", "8f", 0.2736, 0, 0], ["Ge", "8h", 0, 0.0809, 0.2176]], "relaxed_in": "r²SCAN", "starting_structure": "a calculated one, made by putting other elements into a structure from the Materials Project or the Crystallography Open Database and relaxing it with the learned potential PET-OMat"}, "ground_state": {"method": "r²SCAN", "program": "dft", "energy_above_hull_meV_per_atom": 0, "magnetic_order": "none"}, "notes_on_the_results": {"notes": ["The plasma frequency is 5.41 eV along a, 2.49 along b and 2.44 along c, with a root mean square of 3.72. On their own k-mesh, these sums have 0.31 states per eV and atom at the Fermi level.", "The resistivity times λ is 10.4 × 10⁻¹⁶ Ω m² along a, 41.1 along b and 43.9 along c, with a harmonic mean of 20.9."]}, "run_times": {"this_property": ["r²SCAN single point with band energies, 5 runs (12 atoms, 240 k-points): from 7 s (bands at 72 k-points) to 40 s (bands at 320 k-points) on 16 vCPUs, summing to 1.8 min.", "BoltzTraP2, band interpolation and Boltzmann transport, 3 runs (12 atoms, 6 bands): from 6 s (72 irreducible k-points) to 6 s (463 irreducible k-points) on 4 vCPUs (AMD EPYC), summing to 18 s.", "Together these used 30 vCPU-minutes."]}}